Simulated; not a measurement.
{"formula": "NbC", "space_group": "Fm-3m", "property": "the optical frequencies, with the atoms that move in each", "method": {"name": "lattice dynamics at Γ, starting from the crystal as relaxed in AM05", "program": "VASP 6.6.1", "run_in": "AM05", "as_run": ["VASP calculated the vibrations at Γ from displacements in AM05, for the relaxed crystal."], "in_general": "The harmonic frequencies at the zone centre of the primitive cell are calculated in the ground state's own method and magnetic order, for a metal or an insulator. They leave out the longitudinal shift, anharmonicity and the rest of the zone, so they can't show that a crystal is stable. Against 15 or more crystals' measurements, r²SCAN's and HSE06's highest frequency was typically 2 or 3% off, more if soft. Our DFT code gives the force constants, or VASP the forces on displaced atoms, from which our own scripts take them. The scripts impose the crystal's symmetry and the acoustic sum rule, and find the modes."}, "notes": ["VASP calculated the vibrations at Γ from displacements in AM05, for the relaxed crystal."], "values": {"lowest_optical_vibration_at_Γ_in_cm⁻¹": 545, "highest_vibration_at_Γ_without_the_longitudinal_shift_in_cm⁻¹": 545}, "structure": {"cell": {"a": 4.443}, "sites": [["Nb", "4a", 0, 0, 0], ["C", "4b", 0.5, 0.5, 0.5]], "relaxed_in": "AM05", "starting_structure": "a measured one from the Crystallography Open Database"}, "notes_on_the_results": {"notes": ["Optical vibrations at Γ in cm⁻¹: 545 (×3). Its kinetic energy is 89% C and 11% Nb.", "Each element's frequency in cm⁻¹, if one of its atoms moved in every primitive cell, all in step, with the other atoms held, as a root mean square over sites and directions: Nb 184 and C 513. That leaves out the forces between an atom and its own copies, the nearest 3.1 Å away, so an atom that moved alone could be far faster. The root mean square of all the frequencies at Γ, with the three acoustic ones as zero, is 385 cm⁻¹."]}, "run_times": {"this_calculation": ["VASP, AM05 forces in one displaced cell for Γ phonons, 2 runs (2 atoms, 21×21×21 k-mesh): 36 to 37 s each on 16 vCPUs."]}}